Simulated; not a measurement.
{"material": "amorphous In₀.₇Lu₀.₃O₀.₉₁N₀.₃₉ on GaN", "family": "amorphous insulators on GaN and silicon carbide", "design": {"channel": "GaN", "host": "In", "guest": "Lu", "share": 0.3, "nitrogen": 0.3}, "what": "one cell of amorphous In₀.₇Lu₀.₃O₀.₉₁N₀.₃₉", "formula": "In35Lu15N20O45", "method": "Quenched from the melt with the learned potential PET-MAD, which also gave the vibrations, and relaxed with its cell in r²SCAN (our DFT code). The gap with vibrations is from one snapshot, so its difference from the gap at rest is noisy. A gap is at Γ. It passes over one filled level for every 20 anions, and up to as many empty ones that are spread over fewer than ten atoms. The optical permittivity is from r²SCAN in VASP.", "check_against_measurements": {"summary": "Barriers for holes were compared with 18 photoemission values from three groups, mostly of simple oxides on GaN. A change of insulator within one group's values was 0.63 eV off, against 1.03 eV for predicting no change, but among the metal oxides alone it was hardly better than predicting no change. Barriers for electrons failed the same check (1.6 eV off, no better than no change), and oxynitrides, the interface's own dipole and the other properties are unchecked.", "properties": {"barrier for holes": {"bar": "missed, with an error in a change of 0.63 eV, where 0.5 was allowed and predicting no change gives 1.03", "least_change_taken_as_resolved": "0.65 eV"}}, "failed": {"barrier for electrons": "an error in a change of 1.63 eV, against a bar of 0.50 and 1.60 for predicting no change"}}, "known_limit": "Against 12 measured cases on GaN and SiC, ten of this method's conduction edges were within about 0.8 eV, as often high as low. MgO's was about 3 eV too low, and that of an oxide of Al and Ti 1.5 eV too high. So a change in the barrier for electrons between insulators was no better than predicting none.", "caveats": ["By our own rule, a cell is partly crystallised if its cations' strongest Bragg peak is over half a perfect crystal's. Glassy ones have 0.15 to 0.4 of it, and some lie between.", "The hybrid's gaps of these glasses can miss those of real films by about 2 eV either way. Silica's is 9.9 eV against a measured 8.9 (Afanas'ev and Stesmans, 2000), and MgO's barriers on GaN are 2.3 eV for holes and 0.1 for electrons, against a measured 1.2 and 2.8 (Supardan and colleagues, 2019)."], "quench_ps": 13.8, "partly_crystallised": false, "density_g_cm3": 7.487, "optical_permittivity_zz": 5.137, "gap_ev": {"r2scan": 1.239, "hse06": 2.018, "dielectric_dependent_pbe0": 2.305, "dielectric_dependent_pbe0_with_vibrations": 2.194}, "cations": {"In": {"anions_around": 4.8, "median_bond_angstrom": 2.156}, "Lu": {"anions_around": 6.267, "median_bond_angstrom": 2.265}}, "largest_force_left_ev_angstrom": 0.035, "structure_from_learned_potential": {"lattice_angstrom": [[11.925, 0.0, 0.0], [0.0, 11.925, 0.0], [0.0, 0.0, 11.925]], "sites_fractional": [["N", 0.1436, 0.5126, 0.2307], ["O", 0.7907, 0.9247, 0.909], ["Lu", 0.9963, 0.9163, 0.2769], ["N", 0.8871, 0.1608, 0.9174], ["In", 0.9741, 0.9987, 0.563], ["In", 0.765, 0.0625, 0.0282], ["In", 0.5776, 0.6088, 0.4542], ["In", 0.0386, 0.6515, 0.17], ["N", 0.8079, 0.8628, 0.3178], ["Lu", 0.4809, 0.9727, 0.0715], ["O", 0.6385, 0.122, 0.2523], ["In", 0.1868, 0.8683, 0.0147], ["Lu", 0.1255, 0.8021, 0.7258], ["O", 0.0276, 0.7247, 0.586], ["In", 0.4753, 0.346, 0.642], ["In", 0.2925, 0.1103, 0.6868], ["In", 0.0359, 0.0988, 0.8127], ["O", 0.1997, 0.5935, 0.4833], ["O", 0.3977, 0.9739, 0.6648], ["In", 0.5778, 0.2553, 0.1241], ["O", 0.4286, 0.982, 0.9016], ["In", 0.9375, 0.8585, 0.9782], ["O", 0.6525, 0.4065, 0.3136], ["In", 0.2872, 0.2946, 0.8922], ["O", 0.6593, 0.9236, 0.0884], ["O", 0.7466, 0.1761, 0.4553], ["In", 0.6202, 0.0973, 0.5588], ["Lu", 0.0506, 0.132, 0.0877], ["O", 0.7568, 0.2684, 0.1321], ["O", 0.0955, 0.9319, 0.4436], ["N", 0.1556, 0.0562, 0.2214], ["O", 0.4217, 0.5305, 0.3931], ["O", 0.3086, 0.7794, 0.3573], ["In", 0.7269, 0.9387, 0.7466], ["O", 0.4912, 0.8961, 0.249], ["O", 0.3324, 0.863, 0.1071], ["N", 0.2394, 0.7809, 0.873], ["O", 0.5959, 0.1306, 0.0002], ["O", 0.3254, 0.4277, 0.6147], ["In", 0.5195, 0.1185, 0.8387], ["In", 0.8686, 0.3155, 0.9968], ["In", 0.7571, 0.475, 0.6977], ["Lu", 0.4828, 0.1334, 0.351], ["Lu", 0.891, 0.6041, 0.9108], ["N", 0.0427, 0.8239, 0.1109], ["O", 0.4248, 0.6435, 0.788], ["O", 0.3777, 0.5929, 0.1589], ["N", 0.5849, 0.9553, 0.4595], ["In", 0.7318, 0.849, 0.4823], ["O", 0.8797, 0.3399, 0.3434], ["In", 0.149, 0.7658, 0.4606], ["In", 0.657, 0.947, 0.2728], ["Lu", 0.4997, 0.4699, 0.2431], ["O", 0.595, 0.8284, 0.7881], ["N", 0.838, 0.893, 0.6198], ["O", 0.8946, 0.0563, 0.1602], ["O", 0.0926, 0.9749, 0.6986], ["O", 0.9888, 0.3098, 0.1318], ["In", 0.0492, 0.5422, 0.6075], ["In", 0.2743, 0.596, 0.3195], ["O", 0.0542, 0.7509, 0.3177], ["Lu", 0.8253, 0.1697, 0.294], ["O", 0.4466, 0.2918, 0.2471], ["In", 0.1494, 0.1041, 0.3997], ["O", 0.2124, 0.172, 0.5496], ["O", 0.5128, 0.7338, 0.0173], ["N", 0.6596, 0.0995, 0.7319], ["O", 0.8151, 0.4777, 0.0312], ["In", 0.176, 0.6122, 0.8914], ["O", 0.8885, 0.5823, 0.2421], ["N", 0.0495, 0.3932, 0.5135], ["N", 0.5995, 0.4826, 0.6027], ["In", 0.9324, 0.2559, 0.5232], ["In", 0.048, 0.4048, 0.3318], ["O", 0.9352, 0.1471, 0.6719], ["O", 0.3425, 0.0274, 0.4051], ["In", 0.2201, 0.3411, 0.5142], ["O", 0.4791, 0.7145, 0.5624], ["N", 0.9079, 0.5575, 0.7214], ["O", 0.0708, 0.0024, 0.9587], ["Lu", 0.2828, 0.2162, 0.1979], ["In", 0.4775, 0.7346, 0.1938], ["In", 0.1319, 0.4197, 0.074], ["Lu", 0.4022, 0.8394, 0.7959], ["In", 0.6573, 0.4743, 0.9467], ["In", 0.8711, 0.7226, 0.6662], ["In", 0.5847, 0.6581, 0.707], ["N", 0.4103, 0.239, 0.7736], ["N", 0.5301, 0.4263, 0.0528], ["N", 0.2042, 0.2594, 0.0437], ["Lu", 0.4248, 0.5722, 0.9798], ["In", 0.7952, 0.2108, 0.7608], ["O", 0.7124, 0.6913, 0.5641], ["N", 0.968, 0.114, 0.4184], ["In", 0.2952, 0.9387, 0.2589], ["N", 0.5192, 0.237, 0.5048], ["N", 0.0476, 0.5575, 0.9977], ["O", 0.9678, 0.7593, 0.8338], ["O", 0.8147, 0.7247, 0.0426], ["N", 0.6126, 0.6424, 0.2749], ["In", 0.6692, 0.7771, 0.9534], ["Lu", 0.3268, 0.6107, 0.6189], ["O", 0.2826, 0.4732, 0.9339], ["O", 0.1804, 0.191, 0.7953], ["O", 0.1955, 0.2852, 0.3433], ["Lu", 0.6716, 0.3377, 0.4748], ["O", 0.7449, 0.3595, 0.8428], ["O", 0.7951, 0.3244, 0.6138], ["In", 0.7732, 0.7118, 0.2255], ["Lu", 0.4067, 0.88, 0.5047], ["Lu", 0.7972, 0.4346, 0.2153], ["O", 0.1728, 0.6019, 0.7187], ["O", 0.4045, 0.0908, 0.1776], ["O", 0.2685, 0.7927, 0.6108], ["N", 0.6969, 0.6154, 0.846]]}, "structure_after_r2scan": {"lattice_angstrom": [[12.043, -0.267, 0.143], [-0.267, 11.904, 0.055], [0.143, 0.055, 11.833]], "sites_fractional": [["N", 0.1377, 0.5171, 0.2295], ["O", 0.793, 0.9241, 0.9071], ["Lu", 0.9933, 0.9171, 0.2789], ["N", 0.8859, 0.1646, 0.9118], ["In", 0.98, 0.9958, 0.5617], ["In", 0.766, 0.0617, 0.0256], ["In", 0.575, 0.6059, 0.4602], ["In", 0.0375, 0.6548, 0.1694], ["N", 0.8058, 0.866, 0.3167], ["Lu", 0.4842, 0.9743, 0.0677], ["O", 0.641, 0.1202, 0.2633], ["In", 0.1838, 0.8789, 0.0084], ["Lu", 0.1269, 0.8068, 0.7215], ["O", 0.0284, 0.7193, 0.5865], ["In", 0.4722, 0.3399, 0.6371], ["In", 0.2812, 0.1019, 0.6879], ["In", 0.0324, 0.1064, 0.8101], ["O", 0.1971, 0.5864, 0.484], ["O", 0.3934, 0.9726, 0.6621], ["In", 0.5696, 0.247, 0.1184], ["O", 0.4306, 0.9803, 0.8986], ["In", 0.9351, 0.8625, 0.9787], ["O", 0.6601, 0.4223, 0.3191], ["In", 0.2856, 0.297, 0.8882], ["O", 0.6593, 0.9245, 0.0916], ["O", 0.7554, 0.1764, 0.4593], ["In", 0.6215, 0.0911, 0.5535], ["Lu", 0.0546, 0.1356, 0.0884], ["O", 0.7509, 0.2662, 0.1331], ["O", 0.1008, 0.9301, 0.4426], ["N", 0.1653, 0.0603, 0.2188], ["O", 0.4194, 0.5273, 0.3968], ["O", 0.3106, 0.7716, 0.3492], ["In", 0.7304, 0.9396, 0.7448], ["O", 0.4829, 0.9048, 0.2461], ["O", 0.3248, 0.8769, 0.1015], ["N", 0.237, 0.7896, 0.8675], ["O", 0.6043, 0.128, 0.9903], ["O", 0.3262, 0.424, 0.6194], ["In", 0.5206, 0.1203, 0.8323], ["In", 0.8664, 0.3145, 0.9963], ["In", 0.7509, 0.4732, 0.7017], ["Lu", 0.4816, 0.1414, 0.35], ["Lu", 0.894, 0.6062, 0.9138], ["N", 0.0399, 0.8293, 0.1093], ["O", 0.4215, 0.6418, 0.7944], ["O", 0.3811, 0.5871, 0.1631], ["N", 0.5907, 0.9405, 0.4651], ["In", 0.7364, 0.8441, 0.4853], ["O", 0.8817, 0.3384, 0.3455], ["In", 0.1491, 0.7597, 0.4569], ["In", 0.6511, 0.9438, 0.2789], ["Lu", 0.506, 0.4705, 0.2473], ["O", 0.5967, 0.8267, 0.7901], ["N", 0.8436, 0.8881, 0.6216], ["O", 0.8957, 0.0562, 0.1564], ["O", 0.106, 0.9852, 0.6967], ["O", 0.9843, 0.3086, 0.1293], ["In", 0.0449, 0.5367, 0.6137], ["In", 0.2752, 0.5849, 0.3199], ["O", 0.0535, 0.7543, 0.3165], ["Lu", 0.8257, 0.1658, 0.2898], ["O", 0.4475, 0.2975, 0.2625], ["In", 0.1515, 0.1067, 0.3969], ["O", 0.2269, 0.1709, 0.5417], ["O", 0.5088, 0.7363, 0.0241], ["N", 0.6602, 0.095, 0.727], ["O", 0.8154, 0.4752, 0.0306], ["In", 0.1815, 0.6181, 0.8934], ["O", 0.8822, 0.5902, 0.2406], ["N", 0.0483, 0.3862, 0.5198], ["N", 0.5992, 0.4777, 0.6044], ["In", 0.9261, 0.2475, 0.5205], ["In", 0.0517, 0.4034, 0.3378], ["O", 0.9308, 0.1386, 0.6696], ["O", 0.3471, 0.0232, 0.3993], ["In", 0.2165, 0.3411, 0.5193], ["O", 0.4775, 0.7117, 0.568], ["N", 0.9036, 0.5552, 0.7262], ["O", 0.0711, 0.0116, 0.9557], ["Lu", 0.2881, 0.22, 0.194], ["In", 0.4718, 0.7373, 0.2038], ["In", 0.1314, 0.4232, 0.073], ["Lu", 0.4061, 0.8403, 0.7944], ["In", 0.6584, 0.4695, 0.9516], ["In", 0.8722, 0.7199, 0.6691], ["In", 0.5826, 0.6557, 0.7123], ["N", 0.4066, 0.2327, 0.7735], ["N", 0.5256, 0.4199, 0.0554], ["N", 0.2041, 0.2648, 0.0449], ["Lu", 0.4286, 0.5675, 0.9833], ["In", 0.7932, 0.2104, 0.7604], ["O", 0.7128, 0.687, 0.5693], ["N", 0.9716, 0.1089, 0.413], ["In", 0.2874, 0.9325, 0.2604], ["N", 0.5275, 0.2318, 0.5053], ["N", 0.0479, 0.5609, 0.9987], ["O", 0.9696, 0.7651, 0.8329], ["O", 0.8098, 0.7256, 0.0426], ["N", 0.6057, 0.6549, 0.2829], ["In", 0.6671, 0.7752, 0.9558], ["Lu", 0.3229, 0.6073, 0.6209], ["O", 0.2796, 0.4772, 0.9369], ["O", 0.1743, 0.2053, 0.7853], ["O", 0.1964, 0.2918, 0.3409], ["Lu", 0.679, 0.3388, 0.4761], ["O", 0.734, 0.3536, 0.8448], ["O", 0.7976, 0.3259, 0.6172], ["In", 0.7688, 0.7143, 0.2252], ["Lu", 0.4081, 0.8777, 0.5023], ["Lu", 0.8056, 0.4322, 0.2169], ["O", 0.1694, 0.599, 0.7217], ["O", 0.4255, 0.1173, 0.153], ["O", 0.2658, 0.788, 0.5998], ["N", 0.6927, 0.6144, 0.8498]]}, "run_times": ["r²SCAN and HSE06 on the channel's crystal in our DFT code (4 atoms): 11 s on 16 vCPUs (Intel Xeon).", "melt, quench and vibrations of the glass with PET-MAD, 6 runs (115 atoms): 1,849 to 3,394 s each on 4 vCPUs (AMD EPYC).", "r²SCAN relaxation of the glass in our DFT code, 6 runs (115 atoms): 380 to 664 s each on 16 vCPUs (AMD EPYC, Intel Xeon).", "levels of the glass in our DFT code, once with HSE06 and twice with dielectric-dependent PBE0, 6 runs (115 atoms): 629 to 1,023 s each on 16 vCPUs (AMD EPYC, Intel Xeon).", "melt and quench of the insulator on the channel with PET-MAD, 10 runs (298 atoms): 727 to 1,583 s each on 16 vCPUs (AMD EPYC, Intel Xeon).", "r²SCAN relaxation of the stack in our DFT code, 10 runs (388 atoms): 654 to 1,577 s each on 16 vCPUs (AMD EPYC, Intel Xeon)."]}